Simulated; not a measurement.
{"formula": "BaPt2CuZn4", "space_group": "R-3m", "property": "optical response and colour of a metal", "method": {"name": "r²SCAN", "program": "dft", "known_error": "In our tests on 21 metals, its reflectance near 633 nm missed the measured one by 4 percentage points in the median, but by 19 to 28 in copper, TiN and AuAl₂, and in an earlier test by 38 in VN."}, "notes": ["The spectrum is that of independent particles, without local fields or spin–orbit coupling. The free electrons' damping isn't calculated, but taken as 0.1 eV. The transitions between bands are smeared by 0.1 eV, and their lifetimes, which would smooth peaks and dips, are left out.", "A reflectance is a flat surface's at normal incidence, and the colour is that of its mirror reflection in daylight. They and ε are means over polarisations. The film is free-standing and has that mean ε, and the sunlight is AM1.5G. The sphere is far smaller than the wavelength, and a value for a range is a mean over photon energy.", "The lowest plasmon is taken as the first energy at which ε₁ rises through zero with an ε₂ under 2, or under 5 if that zero is sharp. The strongest peak of energy loss can lie far higher. Over 8 eV ε₁ often grazes zero, so the plasmon can be many eV wide, and another zero could have counted. Its energy hasn't been tested against measurement."], "structure": {"cell": {"a": 4.282, "c": 27.987}, "sites": [["Ba", "3a", 0, 0, 0], ["Pt", "6c", 0, 0, 0.2277], ["Cu", "3b", 0, 0, 0.5], ["Zn", "6c", 0, 0, 0.1339], ["Zn", "6c", 0, 0, 0.4136]], "relaxed_in": "r²SCAN", "starting_structure": "a calculated one from the Alexandria database"}, "values": {"unscreened_plasma_energy_of_free_electrons_eV": 4.35, "least_unscreened_plasma_energy_over_polarisations_eV": 3.0, "polarisation_of_plasmon_and_onset": "across c", "lowest_plasmon_eV": 10.89, "interband_onset_eV": null, "reflectance_percent": {"450 nm": 57, "550 nm": 67, "633 nm": 72, "650 nm": 73}, "permittivity_at_633_nm": {"ε1": -12, "ε2": 13}, "interband_ε2": {"0.5 eV": 82, "0.75 eV": 75, "1 eV": 45, "1.25 eV": 30, "1.5 eV": 24, "2 eV": 13, "3 eV": 5.8, "5 eV": 4.7}, "plasmonic_quality_−ε1/ε2_at_633_nm": 0.88, "colour_CIELAB": {"L*": 86, "a*": 0, "b*": 10, "C*": 10}, "sunlight_absorbed_by_an_opaque_piece_percent": 31, "daylight_through_a_10_nm_film_percent": 34, "width_of_hyperbolic_range_eV": 0.0, "absorption_of_a_small_sphere_in_water_um2_per_um3": {"400 to 700 nm": 28, "700 to 1350 nm": 3.2}, "mean_interband_ε2_from_800_to_2500_nm": 49}, "ground_state": {"method": "r²SCAN", "program": "dft", "energy_above_hull_meV_per_atom": 92, "magnetic_order": "none"}, "notes_on_the_results": {"notes": ["The free electrons' plasma energy is 4.35 eV (4.9 across c and 3.0 along c). The plasmon is given for light polarised across c, where the crystal conducts best. That polarisation's ε₁ first rises through zero at 3.45 eV, but with an ε₂ of 6.8 that is too damped to count as a plasmon. The lowest zero that is sharp, or has little loss, is the plasmon at 10.89 eV.", "Up to 8 eV, the mean ε₂ of the transitions between bands has a local peak of 7.8 at 3.8 eV. For light polarised across c, the ε₂ of the transitions between bands is already over 1 at 0.3 eV, the lowest energy that is looked at, so no onset is given. A clear window, in which it stays under 1 just above the plasmon, is looked for only where the plasmon lies under 5 eV.", "At 633 nm, by axis, ε is −15 + 9.2i across c and −5.5 + 22i along c. Depending on the polarisation, it reflects 78% across c and 60% along c, a contrast of 18 points.", "Between 0.5 and 5 eV, a small sphere of it in water absorbs with its most prominent peak at 2.92 eV, where its cross-section for each volume is 54 μm² per μm³ and ε is −3.3 + 5.6i for the polarisation that absorbs most. By 5 eV that cross-section has risen further, to 99. The sphere's plasmon needs ε₁ near −3.5 and a small ε₂.", "From 4.07 eV to 5.30 eV, ε₁ is negative for one polarisation and positive for another, and that is the widest of several such stretches. But to count as hyperbolic it has to be larger in size than ε₂ in both, and no such range is 0.05 eV wide. Within that stretch it comes nearest at 4.92 eV, where ε is −2.5 + 4.1i across c and 1.6 + 5.8i along c."]}, "run_times": {"this_property": ["r²SCAN single point with independent-particle optics (8 atoms, 400 k-points, 117 bands, k·p interpolation between the k-points): 2.2 min on 4 vCPUs (AMD EPYC)."]}}